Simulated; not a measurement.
{"formula": "ErAu3Al7", "space_group": "R-3c", "property": "Mössbauer parameters", "of": {"nucleus": "197Au"}, "method": {"name": "r²SCAN", "program": "our DFT code", "known_error": "Those of linear gold(I) were 11 to 38% too small, and those of square-planar gold(III) up to 1.9 mm/s off, most of all where the measured one is near zero."}, "notes": ["Spin–orbit coupling is left out, which can move the gradients at and beside Au. In our tests it moved some heavy elements' by next to nothing, and Bi's in Bi₂Se₃ by over half.", "Where the asymmetry is near 1, the signs and Vzz's axis say little.", "The line was fitted to shifts from −1.47 to +2.45 mm/s, so one outside that range may be further off.", "The remaining notes are on the crystal's structure and ground state.", "Er is calculated as trivalent, with its 4f electrons held in the core, so their moment and levels are left out. Its PAW file is pslibrary's, regenerated with an added f projector that was set by agreement with VASP.", "The ground state's values with spin–orbit coupling are our DFT code's without it, plus the changes that VASP finds in r²SCAN, since our DFT code can't add it with our PAW files that hold 4f electrons in the core."], "structure": {"cell": {"a": 8.032, "c": 20.919}, "sites": [["Er", "6b", 0, 0, 0], ["Au", "18e", 0.3258, 0, 0.25], ["Al", "6a", 0, 0, 0.25], ["Al", "36f", 0.0101, 0.2053, 0.1371]], "relaxed_in": "r²SCAN", "starting_structure": "a measured one from the Crystallography Open Database"}, "values": {"sites": {"Au": {"isomer_shift_mm_per_s": null, "quadrupole_splitting_mm_per_s": -0.71, "Vzz_1e21_V_per_m2": -6.0, "asymmetry": 0.84, "Vzz_axis": "along c"}}}, "ground_state": {"method": "r²SCAN", "program": "our DFT code", "energy_above_hull_meV_per_atom": 0, "magnetic_order_without_4f_moments": "none"}, "notes_on_the_results": {"notes": ["The parameters are for atoms at rest. Velocities are for the γ ray of 77.3 keV. The splitting has the sign of eQVzz, for the ground level's tabulated quadrupole moment Q of +547 mb (Stone, IAEA, INDC(NDS)-0833, 2021).", "At Au the isomer shift comes out as +4.71 mm/s.", "At Au, a coarser mesh of k-points changes the quadrupole splitting by 0.05 mm/s.", "By Löwdin's projections in our DFT code, Au's d orbitals hold 9.48 electrons, and dxy + dx²−y² − (dxz + dyz)/2 − dz² is +0.01, with z along the axis of Vzz. These counts move charge from anions to cations, so they compare only between sites with like neighbours, and to about 0.03 electron. A positive imbalance makes Vzz more positive, but uneven p orbitals, which aren't counted, often outweigh it.", "The isomer shift is against a source in Pt, from the density at the nucleus by a straight line that is fitted to the measured shifts of 12 sites. It misses those by nearly a fifth of their range, so the shift isn't given as a value. Any hyperfine field from the 4f moments of Er is left out."]}, "run_times": {"this_property": ["Our DFT code, r²SCAN single point with electric field gradients (22 atoms, 8×8×8 k-mesh): 60 s on 4 vCPUs (Intel Xeon).", "Our DFT code, r²SCAN single point with electric field gradients on a coarser k-mesh as a check (22 atoms, 6×6×6 k-mesh): 37 s on 4 vCPUs (Intel Xeon).", "Our DFT code, r²SCAN single point (22 atoms, 6×6×6 k-mesh): 17 s on 16 vCPUs (AMD EPYC).", "Together these used 11 vCPU-minutes."]}}